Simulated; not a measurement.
{"formula": "Co5ZnGa4", "space_group": "P4/mmm", "property": "relaxed structure and formation energy", "method": {"name": "r²SCAN", "program": "dft", "known_error": "On magnetic metals in our tests, it missed measured formation enthalpies by 0.08 eV per atom and volumes by 2% on average. Its competing phases and elements may have used any of our builds. Put on one zero, their energies agreed within 0.13 meV per atom in nine of ten, but about one magnetic run in fifty ended in another state."}, "notes": ["A learned potential took the relaxation's first steps, and DFT finished it. No distortion of lower symmetry was looked for, except any that an order of spins or orbitals brings, so the crystal may be unstable against one.", "The hull is built from a list of measured and predicted phases of these elements, in the same method. Most of those were relaxed by a learned potential and then loosely by DFT, which in a few left the potential's cell as it was.", "In our tests the cohesive energies of 22 transition metals missed by 0.4 eV per atom on average, and a compound carries its elements' errors in proportion.", "The states at the Fermi level are averaged over about 0.1 eV.", "A label such as Co1 counts that element's sites, in the structure's order.", "The formation energy is relative to ferromagnetic fcc Co (lower in r²SCAN than its usual form), hcp Zn and α-Ga.", "Our list of phases has no other structure of this formula, so none was compared.", "r²SCAN puts the magnetic metals Cr, Fe and Co too low in energy beside many of their compounds, so one that has been made can seem unstable, most of all where that element is among its competing phases. In our tests, the formation energies of CoSb, Co₂P, Zr₂Co, HfCo₂, FeGe, FeSi and Cr₃Si lay about 0.1 to 0.2 eV per atom above measured ones, but those of Pt's alloys with Cr or Fe (CrPt₃, FePt, FePt₃ and Fe₃Pt) lay about as far below.", "r²SCAN can give a metal moments that are too large, or that the real one lacks, and can choose the wrong order."], "caution": "Some of these results are doubtful; see the notes after them.", "structure": {"cell": {"a": 2.882, "c": 14.089}, "sites": [["Co", "1a", 0, 0, 0], ["Co", "2g", 0, 0, 0.1991], ["Co", "2g", 0, 0, 0.3973], ["Zn", "1d", 0.5, 0.5, 0.5], ["Ga", "2h", 0.5, 0.5, 0.1003], ["Ga", "2h", 0.5, 0.5, 0.3019]], "relaxed_in": "r²SCAN", "before_relaxation": {"source": "a calculated one from the Alexandria database", "space_group": "P4/mmm", "cell": {"a": 2.881, "c": 14.375}, "sites": [["Co", "1a", 0, 0, 0], ["Co", "2g", 0, 0, 0.199], ["Co", "2g", 0, 0, 0.3966], ["Zn", "1d", 0.5, 0.5, 0.5], ["Ga", "2h", 0.5, 0.5, 0.1004], ["Ga", "2h", 0.5, 0.5, 0.3022]]}}, "values": {"formation_energy_eV_per_atom": -0.143, "energy_above_hull_meV_per_atom": 19, "cohesive_energy_eV_per_atom": 3.79, "band_gap_eV": 0.0, "states_at_fermi_level_per_eV_per_atom": 0.28, "unenhanced_sommerfeld_coefficient_mJ_per_K2_per_mol_of_atoms": 0.67, "density_g_per_cm3": 9.07, "volume_Å3_per_atom": 11.7, "magnetic_order": "antiferromagnetic", "kind_of_order_is_decided_in_this_method": true, "net_moment_μB_per_formula_unit": 0.0, "dimensions_of_bonding": 3, "is_polar": false, "nearest_neighbours_Å": {"Co–Ga": 2.44, "Co–Zn": 2.5}, "neighbours": {"Co1": "8 Ga at 2.48 Å and 6 Co (2 at 2.81 and 4 at 2.88 Å)", "Co2": "8 Ga (4 at 2.47 and 4 at 2.50 Å) and 6 Co (1 at 2.79, 1 at 2.81 and 4 at 2.88 Å)", "Co3": "4 Ga at 2.44 Å, 4 Zn at 2.50 Å and 6 Co (1 at 2.79, 4 at 2.88 and 1 at 2.90 Å)", "Zn": "8 Co at 2.50 Å, 2 Ga at 2.79 Å and 4 Zn at 2.88 Å", "Ga1": "8 Co (4 at 2.47 and 4 at 2.48 Å) and 6 Ga (1 at 2.83, 1 at 2.84 and 4 at 2.88 Å)", "Ga2": "8 Co (4 at 2.44 and 4 at 2.50 Å), 1 Zn at 2.79 Å and 5 Ga (1 at 2.84 and 4 at 2.88 Å)"}, "lowest_mixture_of_other_formulas": [{"formula": "CoGa", "space_group": "Pm-3m", "share_of_atoms": 0.8, "formation_energy_eV_per_atom": -0.189, "structure_is_from": "the Materials Project"}, {"formula": "Co2Zn3", "space_group": "P4_132", "share_of_atoms": 0.167, "formation_energy_eV_per_atom": -0.069, "structure_is_from": "our own calculations"}, {"formula": "Co", "share_of_atoms": 0.033}], "energy_above_that_mixture_meV_per_atom": 19}, "notes_on_the_results": {"notes": ["The relaxed crystal is itself among the listed phases, one from OQMD.", "In its magnetic order, a distortion strains the crystal by up to 2.2%, which is averaged out in the structure that is given.", "Its electrons could fill whole bands, but these overlap the next by at least 1.08 eV."]}, "run_times": {"relaxation_and_ground_state": ["The learned potential PET-OMat, first guess at the structure, which DFT may not use (10 atoms): 13 s on 4 vCPUs (AMD EPYC).", "r²SCAN single point, 12 runs (10 atoms): from 13 s (392 k-points, light settings) to 51 s (392 k-points, spin-polarised, light settings) on 4 vCPUs (AMD EPYC), summing to 5.6 min.", "r²SCAN single point, 22 runs (spin-polarised): from 6 s (20 atoms, 196 k-points, light settings) to 27 s (20 atoms, 200 k-points, light settings) on 16 vCPUs, summing to 5.3 min.", "r²SCAN relaxation, 3 runs (spin-polarised, 6 steps): from 14 s (10 atoms, 324 k-points) to 28 s (20 atoms, 243 k-points) on 16 vCPUs (AMD EPYC), summing to 63 s.", "r²SCAN single point (20 atoms, 200 k-points, spin-polarised, light settings): 5.0 min on 16 vCPUs (AMD EPYC).", "r²SCAN single point with band energies (20 atoms, 392 k-points, bands at 177 k-points, spin-polarised): 59 s on 16 vCPUs (AMD EPYC).", "Together these used 3.7 vCPU-hours."]}}